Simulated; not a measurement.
{"formula": "Te", "space_group": "P3_121", "property": "electric field gradients and quadrupole couplings", "method": {"name": "r²SCAN+rVV10", "program": "dft", "known_error": "In our tests on 74 crystals, 83 quadrupole couplings of various elements lay typically 10% from the measured ones, and within 25% four times in five, though small ones can be far off."}, "notes": ["The gradients are for atoms at rest. Vzz is the tensor's principal value of largest size.", "Spin–orbit coupling is left out, which can move the gradients at and beside Te. In our tests it moved some heavy elements' by next to nothing, and Bi's in Bi₂Se₃ by over half.", "The remaining notes are on the crystal's structure and ground state.", "The ground state's two gaps alone don't show whether spin–orbit coupling has inverted the bands.", "With spin–orbit coupling a gap in r²SCAN+rVV10 is usually too narrow, unless the bands are inverted, so it needn't be nearer the real one than the gap without."], "caution": "The crystal's structure or ground state is in some doubt; see the notes after the results.", "values": {"sites": {"Te": {"Vzz_1e21_V_per_m2": -60.0, "asymmetry": 0.34, "Vzz_axis": "at 88° to its shortest bond (to Te)"}}}, "structure": {"cell": {"a": 4.466, "c": 5.949}, "sites": [["Te", "3a", 0.2649, 0, "1/3"]], "relaxed_in": "r²SCAN+rVV10", "starting_structure": "a measured one from the Crystallography Open Database"}, "measured": ["The measured asymmetry of the field gradient of its Te atoms is 0.64, at 4.2 K, by Mössbauer spectroscopy, on a single crystal (quoted by Vianden, in a table of electric field gradients in metals)."], "ground_state": {"method": "r²SCAN+rVV10", "program": "dft", "energy_above_hull_meV_per_atom": 0, "magnetic_order": "none"}, "notes_on_the_results": {"notes": ["By Löwdin's projections, Te's p orbital along the axis of Vzz holds 1.68 electrons, and the two across it 1.17 each on average. These counts move charge from anions to cations, so they compare only between sites with like neighbours, and to about 0.03 electron. They can explain a change of tens of percent in a gradient, but no smaller one.", "The remaining notes are on the crystal's structure and ground state.", "Learned potentials relaxed some other structures of this formula and put them higher, and DFT didn't calculate them, so one may still be lower.", "In r²SCAN+rVV10, a gap as narrow as this crystal's is often half the real one, or less."]}, "run_times": {"this_property": ["r²SCAN+rVV10 single point with electric field gradients (3 atoms, 525 k-points): 5 s on 4 vCPUs (AMD EPYC).", "r²SCAN+rVV10 single point (3 atoms, 525 k-points): 6 s on 4 vCPUs (AMD EPYC).", "Together these used 44 vCPU-seconds."]}}